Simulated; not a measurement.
{"formula": "Ce2In", "space_group": "P6_3/mmc", "property": "a calculation that gave no result", "of": {"calculation": "small strains"}, "method": {"name": "small strains, for the crystal as relaxed in r²SCAN", "program": "The DFT code for the ground state"}, "notes": ["The remaining notes are on the crystal's structure and ground state.", "r²SCAN leaves the 4f electron of trivalent Ce at the Fermi level, which can make an insulator a metal. A partly filled 4f shell has several states in r²SCAN, and a calculation can end in one that is up to 0.1 eV per atom above the lowest.", "r²SCAN can give a metal moments that are too large, or that the real one lacks, and can choose the wrong order."], "caution": "The crystal's structure or ground state is in some doubt; see the notes after the results.", "structure": {"cell": {"a": 5.582, "c": 6.751}, "sites": [["Ce", "2a", 0, 0, 0], ["Ce", "2c", "1/3", "2/3", 0.25], ["In", "2d", "1/3", "2/3", 0.75]], "relaxed_in": "r²SCAN", "starting_structure": "a calculated one from the Materials Project"}, "ground_state": {"method": "r²SCAN", "program": "dft", "energy_above_hull_meV_per_atom": 0, "magnetic_order": "ferromagnetic", "kind_of_order_is_decided_in_this_method": false}, "notes_on_the_results": {"notes": ["A strained cell's electrons did not reach self-consistency.", "The remaining notes are on the crystal's structure and ground state.", "The magnetic order is undecided, since an order that lay near or below parallel spins in rougher runs has no final run on this structure.", "A distortion to a lower symmetry strains the crystal by up to 0.4% and shifts atoms by up to 0.03 Å, which is averaged out in the structure that is given."]}, "run_times": {"this_calculation": ["r²SCAN relaxation in a fixed cell for the elastic constants, with its SCF unconverged, 9 runs (24 atoms, 240 k-points, spin-polarised): 31 to 98 min each on 16 vCPUs (AMD EPYC), summing to 8.8 h."]}}